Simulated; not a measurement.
{"formula": "Ge3SeS2", "space_group": "P2_1/m", "property": "point defect", "of": {"defect": "interstitial S"}, "method": {"name": "r²SCAN+rVV10 supercell at one k-point, searched from several starting structures in PBEsol, corrected for its size, and set against HSE06's band edges", "program": "VASP 6.6.1, with our DFT code for the band edges and the permittivity, and pydefect 0.10.1 for the correction"}, "notes": ["Charges from 0 to −2 were calculated, in a supercell of 72 atoms whose images lie 11.6 Å apart. There, at one mean-value k-point, away from Γ, VASP relaxed nine defect structures with PBEsol, and then, with r²SCAN+rVV10, the best at each charge that the defect held. A relaxation stops, often at its first step in the second functional, once it is predicted to gain under 4 meV more in the first or 8 meV in the second, and that gain is counted. One that runs out of steps may have up to 50 meV left. The size correction (after Kumagai and Oba) uses a static permittivity of 18 to 32 by axis."], "caution": "Some of these results are doubtful; see the notes after them.", "values": {"host_band_gap_eV": 0.9, "stable_charges": [0, -2], "further_charges_may_be_stable": true, "transition_levels": [{"charges": "0/-2", "above_valence_band_eV": 0.72, "below_conduction_band_eV": 0.18}], "formation_energy_with_fermi_level_at_valence_band_top_eV": {"0": 1.3, "-2": 2.74}, "formation_energy_with_fermi_level_in_mid_gap_eV": 1.3, "growth_for_these_energies": {"favours_the_defect": "most", "chemical_potentials_from_elements_at_0_K_eV": {"S": -0.6}, "in_equilibrium_with": ["the phases into which the crystal would decompose, in its place", "elemental Ge", "solid GeS₂ from the Materials Project"]}}, "structure": {"cell": {"a": 5.785, "b": 3.664, "c": 12.435, "beta": 98.87}, "sites": [["Ge", "2e", 0.1215, 0.25, 0.1519], ["Ge", "2e", 0.255, 0.25, 0.4931], ["Ge", "2e", 0.3393, 0.25, 0.8312], ["Se", "2e", 0.5227, 0.25, 0.2841], ["S", "2e", 0.7333, 0.25, 0.9491], ["S", "2e", 0.9478, 0.25, 0.6117]], "relaxed_in": "r²SCAN+rVV10", "starting_structure": "a calculated one from the Alexandria database"}, "ground_state": {"method": "r²SCAN+rVV10", "program": "our DFT code", "energy_above_hull_meV_per_atom": 64, "magnetic_order": "none"}, "notes_on_the_results": {"notes": ["Aligned by the mean electrostatic potential, HSE06's valence-band top lies 0.14 eV below r²SCAN+rVV10's, and its conduction-band bottom 0.19 eV above r²SCAN+rVV10's, whose gap is 0.57 eV with the supercell's settings. Unless it is said below, a deep level stays put while those edges move, so its depth changes by that edge's shift.", "The level (0/−2) takes more than one electron at once, and there the charge −1 lies at most 0.18 eV higher (which is what a free electron adds to the charge of 0), so the size of any negative U isn't known.", "At a charge of −2, it has 3 Ge at 2.24 to 2.53 Å, and one Ge atom has moved 1.4 Å away from it. At a charge of 0, it has 1 S at 2.03 Å and 1 Ge at 2.38 Å, and one S atom has moved 0.9 Å away from it.", "These energies put the crystal 64 meV per atom above its competing phases of other formulas, so it is taken as level with them, which narrows the chemical potentials' range or fixes them. From its element at 0 K, whatever else that would form, it costs 0.60 eV less.", "No run was made at a positive charge, since the search stops where PBEsol shows no level of the defect's own for more holes, so such a state isn't ruled out. That near the conduction-band bottom, and at so high a charge, (0/−2) may not lie in the gap at all, given the error of the correction for the cell's size.", "No growth is in equilibrium with so unstable a crystal. Its own atoms' chemical potentials are on average 0.06 eV higher than those that are used, and one element's may be many times that, which would shift the formation energies, but not the levels.", "The level (0/−2) lies inside r²SCAN's own conduction band, and would leave the gap if it moved with that edge to HSE06's. Only its likeliest places were calculated, so a lower one may have been missed. Only the nearest neighbours are listed, so longer bonds may be left out.", "The remaining notes are on the crystal's structure and ground state.", "At its size, the gap in r²SCAN+rVV10 is typically 20 to 40% too narrow, by our tests, and can be under half the real one."], "on_the_method": {"known_error": "This sort of defect wasn't checked systematically, but donors' levels deeper than 0.1 eV were 0.4 eV from measured ones on average, and anion vacancies' 0.6 eV; formation energies were 0.5 eV off for Schottky and Frenkel pairs, nearly all in halides, and a like calculation of neutral oxygen vacancies was 0.8 eV off."}}, "run_times": {"this_property": ["Our DFT code, r²SCAN single point, 2 runs (12 atoms): 9 s (40 k-points) and 20 s (144 k-points) on 4 vCPUs (AMD EPYC).", "Our DFT code, r²SCAN single point with band energies (12 atoms, 100 k-points, bands at 148 k-points): 15 s on 16 vCPUs (AMD EPYC).", "Our DFT code, r²SCAN single point with band energies, 2 runs (12 atoms, 100 k-points): 17 s (bands at 22 k-points) and 17 s (bands at 30 k-points) on 4 vCPUs (AMD EPYC).", "Our DFT code, HSE06 single point with band energies (12 atoms, 70 k-points, bands at 6 k-points): 3.4 min on 16 vCPUs (AMD EPYC).", "Our DFT code, r²SCAN single point with band energies (12 atoms, 70 k-points, bands at 4 k-points): 19 s on 4 vCPUs (AMD EPYC).", "Our DFT code, r²SCAN DFPT Γ-point phonons, permittivity and Born charges with their ground state (12 atoms, 100 k-points, further k-points of its own for the field's response): 1.7 min on 16 vCPUs (AMD EPYC).", "pydefect, finite-size charge corrections, 5 runs: 2 to 3 s each on 4 vCPUs (AMD EPYC), summing to 13 s.", "Its runs, timed or not, include those on the perfect crystal, and any on an element, but not those behind its hull of competing phases."]}}